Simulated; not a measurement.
{"formula": "Hf2CSb", "space_group": "P6_3/mmc", "property": "relaxed structure and formation energy", "method": {"name": "r²SCAN", "program": "dft", "known_error": "On compounds other than oxides and halides in our tests, it missed measured formation enthalpies by 0.06 eV per atom and volumes by 1.6% on average. Its competing phases and elements may have used any of our builds. Put on one zero, their energies agreed within 0.13 meV per atom in nine of ten, but about one magnetic run in fifty ended in another state."}, "notes": ["A learned potential took the relaxation's first steps, and DFT finished it. No distortion of lower symmetry was looked for, except any that an order of spins or orbitals brings, so the crystal may be unstable against one.", "The values with spin–orbit coupling rest on a further run, with no atom moved. All the others leave it out.", "The hull is built from a list of measured and predicted phases of these elements, in the same method. Most of those were relaxed by a learned potential and then loosely by DFT, which in a few left the potential's cell as it was.", "In our tests the cohesive energies of 22 transition metals missed by 0.4 eV per atom on average, and a compound carries its elements' errors in proportion.", "The states at the Fermi level are averaged over about 0.1 eV.", "Our list of phases has no other structure of this formula, so none was compared."], "structure": {"cell": {"a": 3.418, "c": 13.702}, "sites": [["Hf", "4f", "1/3", "2/3", 0.5871], ["C", "2a", 0, 0, 0], ["Sb", "2c", "1/3", "2/3", 0.25]], "relaxed_in": "r²SCAN", "before_relaxation": {"source": "a calculated one, made by putting other elements into a structure from the Materials Project or the Crystallography Open Database and relaxing it with the learned potential PET-OMat", "space_group": "P6_3/mmc", "cell": {"a": 3.435, "c": 13.679}, "sites": [["Hf", "4f", "1/3", "2/3", 0.5866], ["C", "2a", 0, 0, 0], ["Sb", "2c", "1/3", "2/3", 0.25]]}}, "values": {"formation_energy_eV_per_atom": -0.83, "energy_above_hull_meV_per_atom": 25, "cohesive_energy_eV_per_atom": 6.55, "band_gap_eV": 0.0, "states_at_fermi_level_per_eV_per_atom": 0.43, "unenhanced_sommerfeld_coefficient_mJ_per_K2_per_mol_of_atoms": 1.01, "density_g_per_cm3": 11.75, "volume_Å3_per_atom": 17.33, "magnetic_order": "none", "formation_energy_with_spin_orbit_eV_per_atom": -0.831, "band_gap_with_spin_orbit_eV": 0.0, "states_at_fermi_level_with_spin_orbit_per_eV_per_atom": 0.43, "dimensions_of_bonding": 3, "is_polar": false, "nearest_neighbours_Å": {"Hf–C": 2.31, "Hf–Sb": 2.98}, "neighbours": {"Hf": "3 C at 2.31 Å, 3 Sb at 2.98 Å and 9 Hf (3 at 3.10 and 6 at 3.42 Å)", "C": "6 Hf at 2.31 Å [CHf₆ octahedron, angles 84 to 96°]", "Sb": "6 Hf at 2.98 Å and 6 Sb at 3.42 Å [distorted anticuboctahedron]"}, "lowest_mixture_of_other_formulas": [{"formula": "HfC", "space_group": "Fm-3m", "share_of_atoms": 0.5, "formation_energy_eV_per_atom": -1.086, "structure_is_from": "the Materials Project"}, {"formula": "HfSb", "space_group": "Cmcm", "share_of_atoms": 0.5, "formation_energy_eV_per_atom": -0.624, "structure_is_from": "the Materials Project"}], "energy_above_that_mixture_meV_per_atom": 25}, "notes_on_the_results": {"notes": ["Through its 3 C, Hf shares edges with 3 Hf, and corners with 9 Hf (Hf–C–Hf 96 to 180°). That count leaves out Sb.", "The formation energy is relative to hcp Hf, graphite and rhombohedral Sb.", "The relaxed crystal is itself among the listed phases, one from Alexandria.", "No lower state came from starting with parallel or opposed spins."]}, "run_times": {"relaxation_and_ground_state": ["The learned potential PET-MAD, first guess at the structure, which DFT may not use (8 atoms): 9 s on 4 vCPUs (Intel Xeon).", "r²SCAN single point, 10 runs: from 5 s (8 atoms, 300 k-points, light settings) to 48 s (16 atoms, 150 k-points, spin-polarised, light settings) on 4 vCPUs, summing to 3.6 min.", "r²SCAN single point (32 atoms, 108 k-points, spin-polarised, light settings): 35 s on 16 vCPUs (AMD EPYC).", "r²SCAN relaxation, 2 runs (8 atoms): 14 s (363 k-points, 5 steps) and 36 s (900 k-points, 4 steps) on 4 vCPUs (Intel Xeon 6975P-C).", "r²SCAN single point with band energies (8 atoms, 432 k-points, bands at 144 k-points): 26 s on 4 vCPUs (Intel Xeon Platinum 8488C).", "r²SCAN single point with density of states (8 atoms, 243 k-points, 1,944-point k-mesh for the density of states): 24 s on 4 vCPUs (Intel Xeon Platinum 8175M).", "r²SCAN+SOC single point with density of states (8 atoms, 243 k-points, 1,944-point k-mesh for the density of states): 19 s on 16 vCPUs (AMD EPYC).", "Together these used 36 vCPU-minutes."]}}